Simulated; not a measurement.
{"formula": "MgNi2P2", "space_group": "I4/mmm", "property": "relaxed structure and formation energy", "method": {"name": "r²SCAN", "program": "dft", "known_error": "On compounds other than oxides and halides in our tests, it missed measured formation enthalpies by 0.06 eV per atom and volumes by 1.6% on average. Its competing phases and elements may have used any of our builds. Put on one zero, their energies agreed within 0.13 meV per atom in nine of ten, but about one magnetic run in fifty ended in another state."}, "notes": ["A learned potential took the relaxation's first steps, and DFT finished it. No distortion of lower symmetry was looked for, except any that an order of spins or orbitals brings, so the crystal may be unstable against one.", "The hull is built from a list of measured and predicted phases of these elements, in the same method. Most of those were relaxed by a learned potential and then loosely by DFT, which in a few left the potential's cell as it was.", "In our tests the cohesive energies of 22 transition metals missed by 0.4 eV per atom on average, and a compound carries its elements' errors in proportion.", "The states at the Fermi level are averaged over about 0.1 eV.", "The formation energy is relative to hcp Mg, ferromagnetic fcc Ni and black P (measured enthalpies usually start from red P or else from white P, which lies higher).", "Our list of phases has no other structure of this formula, so none was compared."], "structure": {"cell": {"a": 3.817, "c": 8.996}, "sites": [["Mg", "2a", 0, 0, 0], ["Ni", "4d", 0, 0.5, 0.25], ["P", "4e", 0, 0, 0.3792]], "relaxed_in": "r²SCAN", "before_relaxation": {"source": "a calculated one from the Alexandria database", "space_group": "I4/mmm", "cell": {"a": 3.859, "c": 9.013}, "sites": [["Mg", "2a", 0, 0, 0], ["Ni", "4d", 0, 0.5, 0.25], ["P", "4e", 0, 0, 0.3795]]}}, "values": {"formation_energy_eV_per_atom": -0.595, "energy_above_hull_meV_per_atom": 22, "cohesive_energy_eV_per_atom": 4.15, "band_gap_eV": 0.0, "states_at_fermi_level_per_eV_per_atom": 0.41, "unenhanced_sommerfeld_coefficient_mJ_per_K2_per_mol_of_atoms": 0.96, "density_g_per_cm3": 5.16, "volume_Å3_per_atom": 13.11, "magnetic_order": "none", "dimensions_of_bonding": 3, "is_polar": false, "nearest_neighbours_Å": {"P–P": 2.17, "Ni–P": 2.23, "Mg–P": 2.91}, "neighbours": {"Mg": "8 P at 2.91 Å [2 more P at 3.41 Å]", "Ni": "4 P at 2.23 Å and 4 Ni at 2.70 Å [NiP₄ tetrahedron, angles 106 to 117°]", "P": "1 P at 2.17 Å, 4 Ni at 2.23 Å and 4 Mg at 2.91 Å"}, "shortest_distances_of_other_pairs_Å": {"Mg–Ni": 2.95, "Mg–Mg": 3.82}, "lowest_mixture_of_other_formulas": [{"formula": "Ni5P4", "space_group": "P6_3mc", "share_of_atoms": 0.427, "formation_energy_eV_per_atom": -0.504, "structure_is_from": "the Materials Project"}, {"formula": "Mg3P2", "space_group": "Ia-3", "share_of_atoms": 0.288, "formation_energy_eV_per_atom": -0.824, "structure_is_from": "the Materials Project"}, {"formula": "Mg2Ni12P7", "space_group": "P-6", "share_of_atoms": 0.285, "formation_energy_eV_per_atom": -0.577, "structure_is_by_analogy": true}], "energy_above_that_mixture_meV_per_atom": 22}, "notes_on_the_results": {"notes": ["Through its 8 P, Mg shares faces with 4 Mg, edges with 4 Mg and 8 Ni, and corners with 16 Ni. Through its 4 P, Ni shares edges with 4 Mg and 4 Ni, and corners with 8 Mg and 4 Ni (Ni–P–Ni 117°).", "The relaxed crystal is itself among the listed phases, one built by analogy with a form of CaNi₂P₂.", "No lower state came from starting with parallel spins."]}, "run_times": {"relaxation_and_ground_state": ["The learned potential PET-OMat, first guess at the structure, which DFT may not use (5 atoms): 10 s on 4 vCPUs (AMD EPYC).", "r²SCAN single point, 5 runs (5 atoms): from 5 s (147 k-points, spin-polarised) to 9 s (1,600 k-points) on 4 vCPUs (AMD EPYC), summing to 32 s.", "r²SCAN relaxation (5 atoms, 576 k-points, 6 steps): 10 s on 4 vCPUs (AMD EPYC).", "r²SCAN single point with band energies (5 atoms, 600 k-points, bands at 278 k-points): 13 s on 4 vCPUs (AMD EPYC).", "Together these used 4.3 vCPU-minutes."]}}